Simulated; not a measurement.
{"title": "The residual resistivity of TiSi2 (C54) with P on sites of Si, 11.9 for each 100 of all its sites, which is 18% of its Si sites", "composition, at.%": {"Ti": 33.3, "Si": 54.8, "P": 11.9}, "the perfect crystal": "TiSi2 (C54), Fddd (70)", "series": ["The residual resistivity of TiSi2 (C54) with P on sites of Si", "The residual resistivity of TiSi2 (C54) with defects, about 12 for each 100 of all the crystal's sites", "The residual resistivity of silicides with P on sites of Si, about 12 for each 100 of all the crystal's sites"], "method": "The Kubo–Greenwood formula, summed by our own script on the levels and velocities of plane-wave PAW DFT in VASP 6.6.1, in r²SCAN, PBEsol and LDA, all on structures that PBEsol relaxed at 400 eV on 2×2×2 k-points. Each method has one self-consistent run on each cell, on 8 other inequivalent k-points, at 400 eV, with a Gaussian smearing of 0.1 eV and the PBE PAW datasets Si, P and Ti_pv. The runs have no spin, and no moments were tried. A periodic cell conducts perfectly by itself, so each one's conductivity, as a mean over directions, was summed with an added scattering rate η of 0.1 to 0.5 eV (a Lorentzian's half width), and fitted to 1/(ρ + aη) + cη. The result is the cells' mean ρ, and the extrapolation is our own. The atoms are at rest, so it leaves out phonons, as well as grain boundaries, surfaces, spin–orbit coupling and localisation beyond the cell.", "structures found by": "Three supercells of different shapes each had 70 Ti and 140 Si sites. In each, 25 random Si atoms were replaced by P. Each cell was shaken and relaxed on the learned potential PET-MAD, and PBEsol then relaxed its atoms and its cell. The disorder is frozen in, and wasn't annealed. We didn't calculate whether the crystal would hold so much, or would hold it in this form, so a real film may instead have other defects, clusters or a second phase.", "our tests": "We compared about 680 of our results with about 3 defects for each 100 sites, in PBEsol, with the dilute limit by another method and program, which they needn't match exactly. In hosts with ample carriers, about 530 defects with no spin gave a median of 0.99 times that limit, with four fifths between 0.78 and 1.22 times, and all between 0.3 and 2.5. Another 70 weak scatterers, whose limit is under 5 µΩ·cm, gave 0.8 to 2.3 times, and 34 that were run with spin 0.2 to 1.9. In semimetals and other hosts with few carriers, 46 gave 0.1 to 3.3 times. That leaves out the cases that we call unresolved and ten whose guests lay in another place, and no larger amount was compared. The functionals share these errors, so their spread is no bound on them.", "lab check": "This method narrowly passed its lab check on crystals. r²SCAN (or PBEsol, for three with moments) was off by a factor of 1.32 on average, where our limit for passing is 1.35, against the measured residual resistivities of 21 crystals with 2 to 26% of vacancies or solutes. It gave 0.6 to 1.3 times the measured value, but 3.5 times for one nitride whose perfect crystal is unstable. It put in the right order all ten pairs that differ only in amount, and whose measured values differ by over 20%. None had interstitials or exchanged atoms, and none was of NiAl, TiN, Ru, Mo, Rh or Ir.", "doubts": ["Some of these results are doubtful; see the notes after them."], "results": {"r²SCAN": {"the residual resistivity, in µΩ·cm": 16.3, "the same from each cell alone, µΩ·cm": [11.5, 16.3, 20.9], "the same from η of 0.2 to 0.6 eV, µΩ·cm": 23.1, "the same for the perfect crystal, which should give zero, µΩ·cm": 1.1, "states at the Fermi level, per eV and atom": 0.22, "the perfect crystal's states there": 0.36}, "PBEsol": {"the residual resistivity, in µΩ·cm": 16.9, "the same from each cell alone, µΩ·cm": [12.6, 16.7, 21.5], "the same from η of 0.2 to 0.6 eV, µΩ·cm": 24.6, "the same for the perfect crystal, which should give zero, µΩ·cm": 1.4, "states at the Fermi level, per eV and atom": 0.24, "the perfect crystal's states there": 0.39}, "LDA": {"the residual resistivity, in µΩ·cm": 17.2, "the same from each cell alone, µΩ·cm": [12.8, 16.9, 21.8], "the same from η of 0.2 to 0.6 eV, µΩ·cm": 25.0, "the same for the perfect crystal, which should give zero, µΩ·cm": 1.4, "states at the Fermi level, per eV and atom": 0.24, "the perfect crystal's states there": 0.4}}, "the methods' range, as % of their mean": 5, "the resistivity over the number of defects for each 100 of all the sites, µΩ·cm": {"r²SCAN": 1.4, "PBEsol": 1.4, "LDA": 1.4}, "each element's rough share of the states at the Fermi level within the atoms' spheres, in r²SCAN, %": {"Ti": 80, "Si": 16, "P": 4}, "the relaxed cells, in PBEsol": {"density, g/cm³": 4.27, "the perfect crystal's density, g/cm³": 4.18, "swelling over the perfect crystal with as many sites, % by volume (unsure by 0.5 points or more)": -1.1, "the largest principal strain of any cell against the perfect crystal, at equal volumes, % (unsure by up to 2 points)": 0.4, "rms move of the atoms from their sites, Å": 0.05, "shortest and typical distance from an atom of the first element to the nearest of the second, Å": {"P–P": [2.5, 2.89], "P–Ti": [2.45, 2.49], "P–Si": [2.42, 2.48], "Ti–Ti": [2.99, 3.12], "Ti–Si": [2.49, 2.53], "Si–Si": [2.45, 2.48]}}, "the first cell": {"vectors, Å": [[-4.732, -12.26, 4.236], [4.734, 4.077, 12.684], [-11.83, 8.168, 4.222]], "atoms, Å": [["Si", -15.39, -3.36, 10.6], ["Si", -3.6, -8.92, 6.35], ["Si", -14.2, -2.75, 12.68], ["Si", -2.37, -5.37, 8.46], ["Si", -3.54, -3.4, 6.33], ["Si", -3.59, -0.76, 6.35], ["Si", -2.38, -2.75, 8.44], ["Si", -2.39, 2.8, 8.45], ["Si", -1.23, 3.35, 6.32], ["Si", -0.01, 1.34, 8.48], ["Si", -4.74, -5.41, 12.7], ["Si", -3.58, -4.85, 10.56], ["Si", -2.34, -6.85, 12.68], ["Si", -2.31, -1.28, 12.71], ["Si", -1.13, -0.73, 10.6], ["Si", -0.02, -2.83, 12.67], ["Si", 0.03, 2.73, 12.66], ["Si", 1.15, 0.77, 10.56], ["Si", 1.18, 3.39, 10.56], ["Si", 2.36, 1.3, 12.66], ["Si", -2.35, -5.43, 16.89], ["Si", -1.17, -7.45, 14.77], ["Si", -1.18, -4.82, 14.77], ["Si", -4.73, -10.92, 4.23], ["Si", -4.76, -5.43, 4.27], ["Si", 1.14, -3.38, 14.8], ["Si", -2.39, -6.89, 4.23], ["Si", -2.38, -1.36, 4.24], ["Si", -1.15, -3.32, 2.1], ["Si", -1.2, -0.72, 2.15], ["Si", -11.83, 5.39, 8.43], ["Si", -4.76, -9.5, 8.45], ["Si", -5.92, 0.72, 6.36], ["Si", -4.7, 1.25, 8.46], ["Si", -3.51, 4.82, 6.33], ["Si", -2.32, 5.37, 8.46], ["Si", -7.13, -1.34, 12.67], ["Si", -5.89, -3.35, 10.57], ["Si", -5.93, -0.76, 10.56], ["Si", -4.73, 2.79, 12.66], ["Si", -3.57, 3.4, 10.55], ["Si", -2.37, 1.34, 12.71], ["Si", -2.35, 6.86, 12.66], ["Si", -1.17, 4.79, 10.57], ["Si", -5.92, -4.83, 14.8], ["Si", 0.0, 5.39, 12.67], ["Si", -4.71, -1.36, 16.93], ["Si", -3.53, -3.39, 14.81], ["Si", -3.5, -0.75, 14.82], ["Si", -2.35, -2.75, 16.9], ["Si", -1.2, 0.72, 14.8], ["Si", -1.12, 3.33, 14.78], ["Si", -4.7, -2.79, 4.23], ["Si", -4.73, 2.76, 4.21], ["Si", -3.56, 0.69, 2.1], ["Si", -2.39, 1.27, 4.22], ["Si", -7.09, -5.42, 8.44], ["Si", -5.89, -7.43, 6.33], ["Si", -5.93, -4.78, 6.35], ["Si", -4.75, -6.85, 8.45], ["Si", -4.75, -1.35, 8.45], ["Si", -8.32, 4.86, 6.37], ["Si", -13.0, -4.77, 10.58], ["Si", -7.15, 5.4, 8.49], ["Si", -11.83, -1.35, 12.7], ["Si", -10.69, -3.33, 10.59], ["Si", -10.65, -0.76, 10.57], ["Si", -9.48, -2.75, 12.71], ["Si", -9.46, 2.77, 12.71], ["Si", -8.26, 3.33, 10.59], ["Si", -7.08, 1.3, 12.68], ["Si", -7.08, 6.81, 12.67], ["Si", -5.93, 4.81, 10.58], ["Si", -5.92, 7.43, 10.57], ["Si", -4.74, 5.39, 12.67], ["Si", -9.39, -1.33, 16.93], ["Si", -8.27, -3.38, 14.81], ["Si", -8.27, -0.78, 14.79], ["Si", -7.08, -2.76, 16.91], ["Si", -7.09, 2.76, 16.9], ["Si", -5.93, 3.33, 14.78], ["Si", -4.74, 1.28, 16.94], ["Si", -9.45, 2.76, 4.25], ["Si", -3.53, 7.43, 14.79], ["Si", -7.09, 1.3, 4.24], ["Si", -11.77, -5.4, 8.5], ["Si", -10.69, -7.43, 6.37], ["Si", -10.63, -4.8, 6.35], ["Si", -9.47, -6.87, 8.47], ["Si", -9.48, -1.36, 8.46], ["Si", -8.3, -3.39, 6.37], ["Si", -8.29, -0.73, 6.36], ["Si", -7.09, -2.74, 8.44], ["Si", -1.22, -4.82, 6.34], ["Si", -11.83, 1.31, 12.68], ["Si", 0.03, -1.28, 8.5], ["Si", -9.45, 5.33, 12.71], ["Si", 2.34, 2.76, 8.46], ["Si", -8.26, 8.91, 10.56], ["Si", -13.05, -0.76, 14.78], ["Si", 0.02, -5.43, 12.7], ["Si", -10.6, 3.35, 14.82], ["Si", -9.44, 1.28, 16.92], ["Si", -8.25, 4.77, 14.81], ["Si", -7.03, 5.35, 16.9], ["Si", -5.86, 8.92, 14.79], ["Si", -10.64, -0.72, 19.0], ["Si", -14.22, -1.34, 8.46], ["Si", -8.27, 0.68, 19.04], ["Si", -11.84, -2.77, 8.47], ["Si", -11.86, 2.77, 8.42], ["Si", -10.6, 0.72, 6.32], ["Si", -10.66, 3.35, 6.34], ["Si", -9.53, 1.29, 8.46], ["Si", -9.47, 6.87, 8.42], ["P", -1.24, 0.77, 6.36], ["P", -3.55, -7.42, 10.56], ["P", -1.19, -3.35, 10.55], ["P", 1.16, -0.77, 14.84], ["P", -5.89, 3.32, 6.3], ["P", -9.5, -5.39, 12.73], ["P", -8.25, -4.84, 10.54], ["P", -4.71, -2.79, 12.68], ["P", -3.54, 0.74, 10.59], ["P", -7.09, -1.29, 4.23], ["P", -8.27, -8.92, 6.32], ["P", -8.32, 0.73, 10.59], ["P", -5.89, 0.72, 14.78], ["P", -3.54, 4.85, 14.79], ["P", -7.12, 2.81, 8.5], ["P", -13.02, 0.74, 10.56], ["P", -10.66, 4.8, 10.58], ["P", -10.61, 7.43, 10.6], ["P", -7.07, 9.46, 12.67], ["P", -10.64, 0.73, 14.8], ["P", -9.45, 6.87, 16.92], ["P", -8.25, 7.38, 14.77], ["P", -7.14, 11.0, 16.88], ["P", -9.42, 5.36, 4.23], ["P", -13.02, -0.77, 6.34], ["Ti", -1.17, -6.12, 10.57], ["Ti", -2.37, -8.15, 8.46], ["Ti", -1.22, 2.03, 10.57], ["Ti", -2.36, 0.01, 8.48], ["Ti", -3.55, -6.13, 14.79], ["Ti", 0.02, 4.09, 8.4], ["Ti", -1.15, -2.04, 14.8], ["Ti", -2.37, -4.07, 12.62], ["Ti", -3.54, -2.1, 2.11], ["Ti", 0.06, -0.04, 12.73], ["Ti", -5.95, -10.21, 6.35], ["Ti", 2.41, 4.07, 12.67], ["Ti", -3.52, -6.15, 6.36], ["Ti", -4.73, -8.18, 4.22], ["Ti", -1.12, -2.0, 6.36], ["Ti", -2.37, -4.11, 4.18], ["Ti", 1.15, 2.01, 6.34], ["Ti", -0.01, -0.01, 4.34], ["Ti", -3.57, 6.14, 10.52], ["Ti", -4.79, 4.09, 8.41], ["Ti", -5.88, -2.02, 14.75], ["Ti", -7.13, -4.12, 12.64], ["Ti", -3.56, 2.07, 14.84], ["Ti", -4.72, -0.03, 12.68], ["Ti", -1.19, 6.11, 14.79], ["Ti", -2.39, 4.08, 12.71], ["Ti", -8.29, -6.19, 6.35], ["Ti", -4.71, -4.11, 16.95], ["Ti", -5.94, -2.04, 6.3], ["Ti", -7.1, -4.04, 4.24], ["Ti", -3.56, 2.03, 6.34], ["Ti", -4.76, -0.01, 4.24], ["Ti", -5.92, -6.12, 10.58], ["Ti", -7.13, -8.19, 8.41], ["Ti", -3.53, -2.03, 10.62], ["Ti", -4.73, -4.1, 8.45], ["Ti", -10.66, -2.03, 14.85], ["Ti", -11.82, -4.11, 12.7], ["Ti", -8.27, 1.98, 14.79], ["Ti", -9.47, 0.03, 12.69], ["Ti", -5.9, 6.13, 14.8], ["Ti", -7.1, 4.07, 12.68], ["Ti", -8.28, -2.06, 19.09], ["Ti", -4.75, 8.16, 12.68], ["Ti", -10.68, -2.03, 6.35], ["Ti", -7.07, 0.01, 16.87], ["Ti", -8.23, 2.08, 6.4], ["Ti", -4.68, 4.05, 16.86], ["Ti", -5.87, 6.11, 6.41], ["Ti", -7.12, 4.08, 4.28], ["Ti", -8.29, -2.06, 10.57], ["Ti", -9.45, -4.1, 8.52], ["Ti", -5.93, 2.01, 10.53], ["Ti", -7.13, 0.06, 8.51], ["Ti", 1.23, -2.03, 10.61], ["Ti", 0.01, -4.08, 8.47], ["Ti", -8.24, 10.16, 14.77], ["Ti", -9.43, 8.15, 12.69], ["Ti", -10.61, 2.04, 19.01], ["Ti", -11.81, -0.05, 16.86], ["Ti", -13.05, 2.02, 6.29], ["Ti", -9.43, 4.1, 16.95], ["Ti", -10.65, 6.14, 6.24], ["Ti", -7.11, 8.17, 16.85], ["Ti", -13.03, -2.0, 10.58], ["Ti", -14.23, -4.15, 8.46], ["Ti", -10.66, 2.06, 10.57], ["Ti", -11.87, -0.01, 8.45], ["Ti", -8.35, 6.13, 10.58], ["Ti", -9.47, 4.07, 8.51]]}, "notes_on_the_results": {"doubts": ["In r²SCAN, PBEsol and LDA the cells differ so much that the value is over 15% unsure.", "In r²SCAN, PBEsol and LDA a higher range of η moves the value by over 20%."]}, "run_times": ["relaxations with the learned potential PET-MAD, and not DFT, 4 runs (210 atoms): 22 to 32 s each on 4 vCPUs (AMD EPYC, Intel Xeon).", "PBEsol relaxation, in VASP, 4 runs (210 atoms): 601 to 2,588 s each on 32 vCPUs (AMD EPYC, Intel Xeon).", "r²SCAN single point with optical matrix elements, in VASP, 6 runs (210 atoms): 2,293 to 3,107 s each on 32 vCPUs (AMD EPYC, Intel Xeon).", "PBEsol single point with optical matrix elements, in VASP, 6 runs (210 atoms): 1,251 to 2,320 s each on 32 vCPUs (AMD EPYC, Intel Xeon).", "LDA single point with optical matrix elements, in VASP, 6 runs (210 atoms): 875 to 1,930 s each on 32 vCPUs (AMD EPYC, Intel Xeon)."]}